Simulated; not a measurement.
{"formula": "ZnSb2", "space_group": "P4_32_12", "property": "orbital make-up of the electronic states", "method": {"name": "r²SCAN+rVV10, with Löwdin's projections of the states", "program": "our DFT code", "known_error": "In our tests on 61 crystals, our DFT code and VASP agreed within 0.05 eV on a centre and 1 point on a share nine times in ten, but another choice of orbitals often changes a share by 10 to 60% of itself, and typically moves a centre by 0.1 eV, or by 0.3 for an early metal's d and 0.7 for a metal's p."}, "notes": ["Our DFT code projects the states on free atoms' orbitals, made orthogonal by Löwdin's method, and our own script averages over energy, so counts and shares are approximate.", "A shell's centre is the mean energy of the middle 80% of its filled states, over all its element's atoms, and its marks are the means around their 10% and 90% points. Its count includes its share of the bonds, so a formally empty shell has one too.", "In our tests against measurement (in arXiv:1505.05245 and arXiv:2007.11150), r²SCAN put the d states of Zn and Cd 1.6 to 3.2 eV too high.", "Energies are from the valence-band top, and states are counted down to −17 eV. A shell may have gaps between its marks, so its centre is a mean and needn't be a level. Weight in a distant band can pull a mark far out, and the centre too.", "The shares of the highest filled and the lowest empty state are means over any states that are degenerate with them. Those within 0.3 eV can differ, since a flatter band nearby can outweigh that state.", "The rest of the states lies in shells that aren't named, such as most elements' outer s, or in no orbital, as between the atoms. Most metals' empty p shells aren't projected on, so their neighbours' counts and shares take in part of that weight.", "These states are calculated without spin–orbit coupling, which would split Sb 5p.", "The remaining notes are on the crystal's structure and ground state.", "Without spin–orbit coupling, a narrow gap in r²SCAN+rVV10 of a compound of Sb, Te, Hg or Tl can be too wide as well as too narrow."], "structure": {"cell": {"a": 5.919, "c": 20.995}, "sites": [["Zn", "8b", 0.1472, 0.3481, 0.1971], ["Sb", "8b", 0.0192, 0.9818, 0.6262], ["Sb", "8b", 0.1609, 0.6718, 0.452]], "relaxed_in": "r²SCAN+rVV10", "starting_structure": "a guess, made by putting other elements into another crystal's structure, and relaxing or resizing it with learned potentials"}, "values": {"filled_shells": {"Zn 3d": {"electrons_per_atom": 10.0, "centre_eV": -6.98, "lower_mark_eV": -7.2, "upper_mark_eV": -6.7}, "Sb 5s": {"electrons_per_atom": 1.7, "centre_eV": -9.17, "lower_mark_eV": -11.2, "upper_mark_eV": -4.4}, "Sb 5p": {"electrons_per_atom": 3.7, "centre_eV": -2.52, "lower_mark_eV": -6.4, "upper_mark_eV": -0.6}}, "shares_within_0.3_eV_of_the_valence_band_top_percent": {"Sb 5p": 88, "Zn 3d": 2, "Sb 5s": 2, "the rest": 9}, "shares_within_0.3_eV_of_the_conduction_band_bottom_percent": {"Sb 5p": 71, "Sb 5s": 14, "Zn 3d": 1, "the rest": 14}, "shares_of_the_highest_filled_state_percent": {"Sb 5p": 88, "Zn 3d": 2, "Sb 5s": 2, "the rest": 9}, "shares_of_the_lowest_empty_state_percent": {"Sb 5p": 63, "Sb 5s": 15, "the rest": 21}}, "ground_state": {"method": "r²SCAN+rVV10", "program": "our DFT code", "energy_above_hull_meV_per_atom": 10, "magnetic_order": "none"}, "notes_on_the_results": {"notes": ["The remaining notes are on the crystal's structure and ground state.", "The crystal lies 10 meV per atom above another structure of this formula, one built by analogy with a form of ZnAs₂, in space group P2_1/c."]}, "run_times": {"this_property": ["Our DFT code, r²SCAN+rVV10 single point with density of states (24 atoms, 75 k-points, 300-point k-mesh for the density of states): 2.3 min on 16 vCPUs (AMD EPYC)."]}}